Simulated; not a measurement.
{"formula": "Mn2VF6", "space_group": "P4_2/mnm", "property": "infrared spectrum", "method": {"name": "r²SCAN+U (U = 1.7 eV on Mn and 1 eV on V), from the harmonic vibrations at Γ and the Born charges, with those charges from Berry phases, and with the electronic permittivity in HSE06", "program": "dft", "known_error": "In our tests of r²SCAN on 200 measured infrared and Raman lines of 41 crystals, half of the frequencies were within 1.6% and nine in ten within 7%, soft ones worst, but no intensity was compared with a measurement; none of those tests was on a magnet."}, "notes": ["In our tests HSE06's electronic permittivity was 5% below the measured one in MnO, and 7 to 25% below PBEsol+U's in four oxides.", "By symmetry, the optical modes are 4A1g + 2B1g + 4B2g + 6Eg, seen in Raman spectra alone; 4A2u + 8Eu, seen in infrared spectra alone; and A1u + 2A2g + 5B1u + B2u, seen in neither.", "Only a few kinds of bond are examined in naming a mode's motion, so it may also stretch others.", "The lines are at their harmonic, transverse frequencies. Stability away from Γ wasn't calculated. Intensities are areas, averaged over directions and for a mole of the formula as it's written. A relative one has the largest as 100, and is null where symmetry forbids the line. Brackets give the direction of the field that is absorbed. Only the main shares of the kinetic energy are given.", "The remaining notes are on the crystal's structure and ground state.", "In our tests on five chlorides and bromides, the gap in r²SCAN with a U was up to 1.5 eV too narrow. We have tested no fluoride, whose gap may be several eV too narrow.", "r²SCAN+U can choose the wrong magnetic order, or give one to a crystal that really has none."], "values": {"infrared_active_lines": 12, "strongest_line_cm-1": 395, "its_intensity_km_per_mol": 945, "total_intensity_km_per_mol": 2175, "highest_polar_longitudinal_frequency_cm-1": 519, "lines": [{"frequency_cm-1": 52, "symmetry": "B1g", "relative_intensity": null, "raman_active": true, "kinetic_energy": "F 100%"}, {"frequency_cm-1": 83, "symmetry": "Eg", "relative_intensity": null, "raman_active": true, "kinetic_energy": "Mn 81%, F 19%"}, {"frequency_cm-1": 102, "symmetry": "Eu (⊥ c)", "relative_intensity": 0, "raman_active": false, "kinetic_energy": "F 38%, V 36%, Mn 26%"}, {"frequency_cm-1": 108, "symmetry": "A2g", "relative_intensity": null, "raman_active": false, "kinetic_energy": "F 100%"}, {"frequency_cm-1": 132, "symmetry": "B1u", "relative_intensity": null, "raman_active": false, "kinetic_energy": "Mn 56%, F 27%, V 17%"}, {"frequency_cm-1": 134, "symmetry": "Eg", "relative_intensity": null, "raman_active": true, "kinetic_energy": "F 92%"}, {"frequency_cm-1": 137, "symmetry": "A1u", "relative_intensity": null, "raman_active": false, "kinetic_energy": "F 100%"}, {"frequency_cm-1": 152, "symmetry": "Eu (⊥ c)", "relative_intensity": 13, "raman_active": false, "kinetic_energy": "F 70%, Mn 27%"}, {"frequency_cm-1": 175, "symmetry": "Eu (⊥ c)", "relative_intensity": 18, "raman_active": false, "kinetic_energy": "F 82%"}, {"frequency_cm-1": 183, "symmetry": "B1g", "relative_intensity": null, "raman_active": true, "kinetic_energy": "F 100%"}, {"frequency_cm-1": 197, "symmetry": "B2u", "relative_intensity": null, "raman_active": false, "kinetic_energy": "F 100%"}, {"frequency_cm-1": 197, "symmetry": "Eg", "relative_intensity": null, "raman_active": true, "kinetic_energy": "Mn 79%, F 21%"}, {"frequency_cm-1": 209, "symmetry": "B2g", "relative_intensity": null, "raman_active": true, "kinetic_energy": "Mn 67%, F 33%"}, {"frequency_cm-1": 212, "symmetry": "B1u", "relative_intensity": null, "raman_active": false, "kinetic_energy": "V 43%, F 39%, Mn 18%"}, {"frequency_cm-1": 212, "symmetry": "A2g", "relative_intensity": null, "raman_active": false, "kinetic_energy": "F 100%"}, {"frequency_cm-1": 224, "symmetry": "Eu (⊥ c)", "relative_intensity": 0, "raman_active": false, "kinetic_energy": "V 40%, F 39%, Mn 22%"}, {"frequency_cm-1": 241, "symmetry": "A1g", "relative_intensity": null, "raman_active": true, "kinetic_energy": "Mn 86%"}, {"frequency_cm-1": 253, "symmetry": "A2u (∥ c)", "relative_intensity": 13, "raman_active": false, "kinetic_energy": "Mn 43%, V 29%, F 28%"}, {"frequency_cm-1": 260, "symmetry": "Eg", "relative_intensity": null, "raman_active": true, "kinetic_energy": "F 93%", "motion": "stretches Mn–F"}, {"frequency_cm-1": 268, "symmetry": "Eu (⊥ c)", "relative_intensity": 1, "raman_active": false, "kinetic_energy": "Mn 56%, V 30%"}, {"frequency_cm-1": 305, "symmetry": "Eg", "relative_intensity": null, "raman_active": true, "kinetic_energy": "F 87%", "motion": "stretches Mn–F"}, {"frequency_cm-1": 308, "symmetry": "Eu (⊥ c)", "relative_intensity": 6, "raman_active": false, "kinetic_energy": "F 75%", "motion": "stretches Mn–F"}, {"frequency_cm-1": 323, "symmetry": "A2u (∥ c)", "relative_intensity": 38, "raman_active": false, "kinetic_energy": "F 79%, Mn 16%", "motion": "stretches Mn–F"}, {"frequency_cm-1": 335, "symmetry": "A1g", "relative_intensity": null, "raman_active": true, "kinetic_energy": "F 89%", "motion": "stretches Mn–F"}, {"frequency_cm-1": 338, "symmetry": "B1u", "relative_intensity": null, "raman_active": false, "kinetic_energy": "F 87%", "motion": "stretches Mn–F"}, {"frequency_cm-1": 355, "symmetry": "B1u", "relative_intensity": null, "raman_active": false, "kinetic_energy": "F 84%", "motion": "stretches Mn–F"}, {"frequency_cm-1": 363, "symmetry": "A2u (∥ c)", "relative_intensity": 31, "raman_active": false, "kinetic_energy": "F 56%, V 44%", "motion": "stretches V–F"}, {"frequency_cm-1": 369, "symmetry": "Eg", "relative_intensity": null, "raman_active": true, "kinetic_energy": "F 88%", "motion": "stretches Mn–F"}, {"frequency_cm-1": 381, "symmetry": "A1g", "relative_intensity": null, "raman_active": true, "kinetic_energy": "F 98%", "motion": "stretches V–F and Mn–F"}, {"frequency_cm-1": 390, "symmetry": "B2g", "relative_intensity": null, "raman_active": true, "kinetic_energy": "F 98%", "motion": "stretches V–F"}, {"frequency_cm-1": 393, "symmetry": "Eu (⊥ c)", "relative_intensity": 8, "raman_active": false, "kinetic_energy": "F 70%, V 27%", "motion": "stretches V–F and Mn–F"}, {"frequency_cm-1": 395, "symmetry": "Eu (⊥ c)", "relative_intensity": 100, "raman_active": false, "kinetic_energy": "F 71%, V 26%", "motion": "stretches V–F and Mn–F"}, {"frequency_cm-1": 453, "symmetry": "B2g", "relative_intensity": null, "raman_active": true, "kinetic_energy": "F 72%, Mn 28%", "motion": "stretches Mn–F"}, {"frequency_cm-1": 456, "symmetry": "A2u (∥ c)", "relative_intensity": 1, "raman_active": false, "kinetic_energy": "F 96%", "motion": "stretches Mn–F"}, {"frequency_cm-1": 464, "symmetry": "A1g", "relative_intensity": null, "raman_active": true, "kinetic_energy": "F 98%", "motion": "stretches Mn–F and V–F"}, {"frequency_cm-1": 483, "symmetry": "B1u", "relative_intensity": null, "raman_active": false, "kinetic_energy": "F 63%, V 31%", "motion": "stretches V–F"}, {"frequency_cm-1": 484, "symmetry": "B2g", "relative_intensity": null, "raman_active": true, "kinetic_energy": "F 97%", "motion": "stretches Mn–F and V–F"}]}, "structure": {"cell": {"a": 4.859, "c": 9.896}, "sites": [["Mn", "4e", 0, 0, 0.3339], ["V", "2a", 0, 0, 0], ["F", "4f", 0.3031, 0.3031, 0], ["F", "8j", 0.3069, 0.3069, 0.3354]], "relaxed_in": "r²SCAN+U (U = 1.7 eV on Mn and 1 eV on V)", "starting_structure": "a calculated one from the Alexandria database"}, "ground_state": {"method": "r²SCAN+U", "program": "dft", "energy_above_hull_meV_per_atom": 2, "magnetic_order": "antiferromagnetic"}, "notes_on_the_results": {"notes": ["The Born charges, as means over directions and each element's atoms, are 2.37 for Mn, 2.07 for V and −1.14 for F. A line's dipole needn't follow from the mean Born charges, since their principal values run from −1.59 to −0.64 for F."]}, "run_times": {"this_property": ["r²SCAN+U finite-difference Γ-point phonons with their ground state (18 atoms, 64 k-points, spin-polarised): 4.1 min on 16 vCPUs (AMD EPYC).", "r²SCAN+U single point with Berry-phase polarisation, 6 runs (18 atoms, 108 k-points, spin-polarised): 30 to 46 s each on 4 vCPUs (AMD EPYC), summing to 4.1 min.", "r²SCAN+U single point with Berry-phase polarisation, 7 runs (18 atoms, 108 k-points, spin-polarised): 16 to 33 s each on 16 vCPUs (AMD EPYC), summing to 2.8 min.", "HSE06 single point (18 atoms, 18 k-points, spin-polarised): 30 s on 16 vCPUs (AMD EPYC).", "HSE06 DFPT permittivity and Born charges with their ground state (18 atoms, 18 k-points, further k-points of its own for the field's response, spin-polarised): 8.8 min on 16 vCPUs (AMD EPYC).", "Together these used 4.6 vCPU-hours."]}}